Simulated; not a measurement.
{"series": "Core levels of the products of the adsorption of HF on the bare (100) faces of cubic nitrides and carbides", "what_changes": "the compound", "about": "These values are gathered from the members' own records, and the series may have further members that aren't given here. A pair of members is compared in the methods that have both. The methods disagree on it if two put it in opposite orders, each by more than any stated margin, and it's otherwise too close to tell if one is within that margin. Signs are counted likewise. A percentage is null where the mean size is within the margin. Agreement between methods doesn't show that they're right.", "quantities": [{"quantity": "F 1s binding energy from the Fermi level, in eV", "methods_and_checks": ["Plane-wave PAW DFT in VASP 6.6.1, as the difference of total energies with and without a core hole, corrected on a surface for the hole's periodic images. Each functional takes the same structure, which r²SCAN+rVV10 in our DFT code relaxed, mostly from a learned potential's proposal. Each element's binding energies are tied to one measured line, so the functionals' agreement on their size shows little, and it's their changes between members that test them. The runs have a frozen core, and on our test molecules r²SCAN's 2p shifts of Al, Si, P and S were on average 6 to 7% larger than all-electron PySCF's, by up to 0.6 eV, and some metals' were off by as large a share or more. A small shift whose initial- and final-state parts nearly cancel can be off by a larger one. A member with unlike atoms of an element gives the sort that its note names. Unless the quantity names an element, that atom can be of another element from one member to the next, as the one that binds comes first. Outside metals each face has its own zero, its vacuum level, so a change of binding energy between faces includes that of their potentials, and spectra wouldn't show it as it stands. Members can differ in their site and coverage, and their own records have the known errors."], "members": [{"member": "bare TiN(100)", "note": "1s of F, bonded to Ti of the surface; its sort is unchecked against measurements", "r²SCAN": 684.0, "RPBE": 683.92, "PBEsol": 683.94}, {"member": "bare cubic TaN(100), distorted", "note": "1s of F, bonded to Ta of the surface; its own record has a doubt; its sort is unchecked against measurements. Here the slab is probably too thin or too distorted, so Ta's lines may be off by 0.8 eV, which can be most of a shift, and others are less sure.", "r²SCAN": 684.29, "RPBE": 684.26, "PBEsol": 684.27}], "agreement": {"margin": 0.1, "all methods": {"on_each_member's_sign": {"agree": 2, "disagree": 0}, "on_each_pair's_order": {"agree": 1, "disagree": 0}}, "RPBE against r²SCAN": {"on_each_member's_sign": {"agree": 2, "disagree": 0}, "on_each_pair's_order": {"agree": 1, "disagree": 0}, "mean_difference": -0.055, "mean_absolute_difference_as_percent_of_the_mean_size": 0.0, "mean_absolute_difference_in_changes_between_members_as_percent_of_their_mean_size": 17.2}, "PBEsol against r²SCAN": {"on_each_member's_sign": {"agree": 2, "disagree": 0}, "on_each_pair's_order": {"agree": 1, "disagree": 0}, "mean_difference": -0.04, "mean_absolute_difference_as_percent_of_the_mean_size": 0.0, "mean_absolute_difference_in_changes_between_members_as_percent_of_their_mean_size": 13.8}}}, {"quantity": "shift from free HF's F bonded to H, in eV", "methods_and_checks": ["Plane-wave PAW DFT in VASP 6.6.1, as the difference of total energies with and without a core hole, corrected on a surface for the hole's periodic images. Each functional takes the same structure, which r²SCAN+rVV10 in our DFT code relaxed, mostly from a learned potential's proposal. Each element's binding energies are tied to one measured line, so the functionals' agreement on their size shows little, and it's their changes between members that test them. The runs have a frozen core, and on our test molecules r²SCAN's 2p shifts of Al, Si, P and S were on average 6 to 7% larger than all-electron PySCF's, by up to 0.6 eV, and some metals' were off by as large a share or more. A small shift whose initial- and final-state parts nearly cancel can be off by a larger one. A member with unlike atoms of an element gives the sort that its note names. Unless the quantity names an element, that atom can be of another element from one member to the next, as the one that binds comes first. Outside metals each face has its own zero, its vacuum level, so a change of binding energy between faces includes that of their potentials, and spectra wouldn't show it as it stands. Members can differ in their site and coverage, and their own records have the known errors."], "members": [{"member": "bare TiN(100)", "note": "1s of F, bonded to Ti of the surface; counted from free HF's F bonded to H; its sort is unchecked against measurements", "r²SCAN": -7.6, "RPBE": -7.76, "PBEsol": -7.47}, {"member": "bare cubic TaN(100), distorted", "note": "1s of F, bonded to Ta of the surface; counted from free HF's F bonded to H; its own record has a doubt; its sort is unchecked against measurements. Here the slab is probably too thin or too distorted, so Ta's lines may be off by 0.8 eV, which can be most of a shift, and others are less sure.", "r²SCAN": -6.74, "RPBE": -6.87, "PBEsol": -6.55}], "agreement": {"margin": 0.1, "all methods": {"on_each_member's_sign": {"agree": 2, "disagree": 0}, "on_each_pair's_order": {"agree": 1, "disagree": 0}}, "RPBE against r²SCAN": {"on_each_member's_sign": {"agree": 2, "disagree": 0}, "on_each_pair's_order": {"agree": 1, "disagree": 0}, "mean_difference": -0.145, "mean_absolute_difference_as_percent_of_the_mean_size": 2.0, "mean_absolute_difference_in_changes_between_members_as_percent_of_their_mean_size": 3.5}, "PBEsol against r²SCAN": {"on_each_member's_sign": {"agree": 2, "disagree": 0}, "on_each_pair's_order": {"agree": 1, "disagree": 0}, "mean_difference": 0.16, "mean_absolute_difference_as_percent_of_the_mean_size": 2.2, "mean_absolute_difference_in_changes_between_members_as_percent_of_their_mean_size": 7.0}}}, {"quantity": "shift from the substrate's own line, of a surface atom that the species has changed, in eV", "methods_and_checks": ["Plane-wave PAW DFT in VASP 6.6.1, as the difference of total energies with and without a core hole, corrected on a surface for the hole's periodic images. Each functional takes the same structure, which r²SCAN+rVV10 in our DFT code relaxed, mostly from a learned potential's proposal. Each element's binding energies are tied to one measured line, so the functionals' agreement on their size shows little, and it's their changes between members that test them. The runs have a frozen core, and on our test molecules r²SCAN's 2p shifts of Al, Si, P and S were on average 6 to 7% larger than all-electron PySCF's, by up to 0.6 eV, and some metals' were off by as large a share or more. A small shift whose initial- and final-state parts nearly cancel can be off by a larger one. A member with unlike atoms of an element gives the sort that its note names. Unless the quantity names an element, that atom can be of another element from one member to the next, as the one that binds comes first. Outside metals each face has its own zero, its vacuum level, so a change of binding energy between faces includes that of their potentials, and spectra wouldn't show it as it stands. Members can differ in their site and coverage, and their own records have the known errors."], "members": [{"member": "bare TiN(100)", "note": "2p3/2 of surface Ti bonded to 5 N, and to F of the species; its sort is unchecked against measurements", "r²SCAN": 0.93, "RPBE": 0.83, "PBEsol": 0.81}, {"member": "bare cubic TaN(100), distorted", "note": "4f7/2 of surface Ta bonded to 5 N, and to F of the species; its own record has a doubt; its sort is unchecked against measurements. Here the slab is probably too thin or too distorted, so Ta's lines may be off by 0.8 eV, which can be most of a shift, and others are less sure.", "r²SCAN": 0.33, "RPBE": 0.25, "PBEsol": 0.22}], "agreement": {"margin": 0.1, "all methods": {"on_each_member's_sign": {"agree": 2, "disagree": 0}, "on_each_pair's_order": {"agree": 1, "disagree": 0}}, "RPBE against r²SCAN": {"on_each_member's_sign": {"agree": 2, "disagree": 0}, "on_each_pair's_order": {"agree": 1, "disagree": 0}, "mean_difference": -0.09, "mean_absolute_difference_as_percent_of_the_mean_size": 14.3, "mean_absolute_difference_in_changes_between_members_as_percent_of_their_mean_size": 3.3}, "PBEsol against r²SCAN": {"on_each_member's_sign": {"agree": 2, "disagree": 0}, "on_each_pair's_order": {"agree": 1, "disagree": 0}, "mean_difference": -0.115, "mean_absolute_difference_as_percent_of_the_mean_size": 18.3, "mean_absolute_difference_in_changes_between_members_as_percent_of_their_mean_size": 1.7}}}]}